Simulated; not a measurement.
{"material": "amorphous SiO₂/largely crystalline HfO₂ with an oxide layer of 50% Dy and 50% Pa", "family": "dipole layers between amorphous silica and largely crystalline hafnia", "design": {"dopant": "Dy", "codopant": "Pa", "share": 50}, "added_cations_1e14_per_cm2": {"Dy": 3.63, "Pa": 3.63}, "method": "Learned potentials made this structure. NEP89 quenched the two films, and PET-MAD relaxed them, and then, with every mass set to 25 u, melted the middle of the stack at 5000 K, held it at 3200 K for 4.5 ps, cooled it to 1400 K in 9 ps and then to 100 K, and relaxed it. r²SCAN in our DFT code at 500 eV (PAW, Γ point, dipole correction) then relaxed it for up to 12 steps, towards 0.12 eV/Å. Atoms tagged 0 stayed where the potentials put them, and those tagged 2 moved as one body. The undoped stacks' and crystalline oxides' values were calculated beforehand in our DFT code, with the same PAW files. A threshold shift is the vacuum step of a blank, which is the same stack with a layer of HfO₂, less this stack's. The learned potential is poor for open 4f shells, so it melted Y in place of Dy, and only the DFT relaxation tells the two apart. There Dy is trivalent, with its 4f electrons held in the core, so their levels are left out of the gap.", "check_against_measurements": "This method missed its check: for six elements, differences between mean shifts were 0.32 V off, where 0.25 was allowed and predicting no change gives 0.44. That supports a large change's direction, and not its size. The other quantities are unchecked. Measured with Dy alone, in other stacks: about −0.25 V from a 1 nm cap, of which an unknown share reached the interface (Van Elshocht et al., Journal of Vacuum Science and Technology B 27, 209, 2009). No measured shift was compared for Pa.", "limits": "There is no silicon channel, gate metal or fixed charge, and the layer was put at the interface by hand. The potentials have no explicit long-range electrostatics. PET-MAD's energies favour large dipoles more than r²SCAN's do, so it probably exaggerates differences between layers. The slab's free faces can set its gap. The melt's height is fixed by an assumed volume for each oxide, which the added thickness mostly repeats.", "note": "This is one small glass. Its step scatters from glass to glass by 0.6 to 1.2 V, depending on the layer, so only the mean of many is a prediction. A state's shares are as our DFT code divides it among the atoms, and another division would give other shares.", "caution": "Some of these results are doubtful; see the notes after them.", "zero_of_the_shifts": "The blank only adds HfO₂ to HfO₂, which should shift nothing, yet its vacuum step lies 0.26 ± 0.05 V from that of the stack with no layer, for an unknown cause. So the zero of these shifts is unsure by about that much, and those from the blank were mostly more negative than the measured ones. This layer's mean shift is negative from the blank and positive from the stack with no layer, so the calculation doesn't show which way it moves a threshold.", "threshold_shift_of_all_cells_V": {"mean": -0.192, "standard_error": 0.068, "cells": 128, "mean_from_the_stack_with_no_layer": 0.073}, "r2SCAN": {"vacuum_step_hafnia_less_silica_eV": -0.771, "slab_gap_eV": 2.924, "highest_filled_state_shares": {"O": 0.94, "Si": 0.0, "Hf": 0.05, "Pa": 0.01, "Dy": 0.0}, "lowest_empty_state_shares": {"O": 0.1, "Si": 0.0, "Hf": 0.01, "Pa": 0.89, "Dy": 0.0}, "threshold_shift_V": -1.152, "largest_force_left_eV_per_angstrom": 0.077, "dopants": {"Dy": {"effective_coordination_number": 4.92, "oxygen_bond_angstrom": 2.247, "share_of_its_oxygens_on_Si": 0.26, "share_of_its_oxygens_on_Hf": 0.58}, "Pa": {"effective_coordination_number": 4.97, "oxygen_bond_angstrom": 2.159, "share_of_its_oxygens_on_Si": 0.15, "share_of_its_oxygens_on_Hf": 0.7}}, "Si_O_Si_bridges": 44, "oxygens_on_one_Si": 8, "O_O_bonds": 0}, "structure_from_the_learned_potentials": {"cell_angstrom": [10.5, 10.5, 30.0], "elements": "O O O O O Si O Si O O O O Si O Si O Si O Si O O O O Si O Si Si Si O Si O O O Si O Si Si O Si Si O O Si O O Si O Si O O O O O O O Si Si O O O O Si O O O O O O Si O O Si O O O O Hf O Hf Hf Hf Hf O O O O O O O Hf O O O O O O Hf O Hf Hf O O O O O O Hf O O O O Hf O Hf O O O Hf O Hf O O O O Hf O O O O O Hf Hf Hf O O Hf Hf O O Hf O Hf Hf Hf O Pa Pa Pa O O O O O O O O Dy O O Dy O Dy O O O Pa Dy O", "tags": "111010001010100110011111111010010001111111010010001100111010000001000010112111222221212221211121221211112122112121212222221122122212111112112112111111111111111111111111", "positions_angstrom": [[3.29, 0.852, 12.675], [5.047, 6.985, 10.404], [6.302, 5.204, 11.525], [7.817, 4.798, 8.168], [1.551, 10.112, 14.303], [1.522, 1.25, 6.418], [5.402, 3.393, 7.912], [4.64, 0.647, 6.549], [5.845, 0.863, 13.154], [2.52, 8.545, 5.598], [4.175, 4.41, 10.02], [1.077, 5.396, 6.898], [4.425, 0.281, 9.583], [9.558, 6.74, 8.13], [8.636, 4.002, 7.012], [9.686, 0.968, 9.672], [10.055, 6.406, 12.644], [3.071, 0.876, 6.304], [10.462, 2.067, 8.771], [4.09, 8.084, 12.613], [8.259, 8.876, 13.789], [7.548, 6.844, 9.679], [4.775, 1.478, 10.587], [10.047, 3.805, 11.042], [0.197, 4.851, 12.145], [8.445, 8.711, 12.193], [4.17, 8.188, 10.998], [1.106, 8.886, 6.315], [9.181, 4.936, 10.292], [4.436, 5.568, 5.916], [0.708, 10.421, 5.855], [0.651, 0.75, 12.049], [4.964, 9.688, 5.915], [10.241, 6.297, 6.71], [1.336, 2.779, 5.812], [4.21, 6.736, 13.533], [4.788, 4.541, 11.535], [9.273, 2.526, 11.724], [4.699, 1.527, 12.22], [9.722, 0.964, 11.321], [0.831, 6.836, 13.478], [0.539, 3.119, 9.949], [2.011, 4.146, 6.444], [9.641, 7.692, 11.678], [1.316, 8.785, 7.942], [4.153, 4.334, 8.396], [1.765, 2.305, 14.068], [5.995, 3.208, 6.387], [0.04, 7.7, 5.932], [4.352, 5.691, 7.537], [2.716, 7.979, 10.262], [6.87, 8.651, 15.923], [7.597, 3.036, 6.282], [9.241, 5.176, 6.043], [2.891, 10.339, 9.292], [1.742, 0.855, 13.305], [6.546, 6.711, 10.906], [9.753, 3.099, 7.753], [7.023, 7.936, 11.86], [5.626, 4.54, 5.522], [3.855, 8.33, 7.837], [4.02, 8.399, 6.207], [4.667, 7.1, 5.471], [5.421, 1.825, 5.783], [1.115, 1.322, 7.963], [4.954, 9.498, 10.455], [2.792, 3.655, 7.798], [5.012, 0.698, 8.133], [2.661, 8.774, 8.859], [3.067, 4.83, 5.403], [4.75, 3.162, 12.391], [8.626, 5.834, 9.098], [8.303, 8.084, 20.51], [5.501, 8.7, 20.754], [2.105, 2.095, 24.596], [5.303, 0.424, 16.047], [1.862, 6.845, 19.027], [1.535, 8.471, 20.229], [7.354, 8.493, 24.169], [2.103, 5.906, 23.074], [0.354, 8.494, 24.172], [0.355, 3.242, 24.171], [7.355, 7.02, 22.781], [9.213, 2.911, 20.103], [0.354, 9.744, 22.587], [9.38, 3.586, 17.227], [0.355, 1.771, 22.781], [5.605, 7.348, 24.595], [0.355, 4.494, 22.589], [7.628, 6.984, 14.808], [9.102, 9.787, 24.542], [6.083, 0.956, 20.881], [2.083, 3.328, 20.388], [9.79, 9.688, 18.608], [9.103, 2.095, 24.595], [4.658, 2.958, 19.828], [3.855, 8.492, 24.172], [7.353, 1.77, 22.781], [3.819, 4.687, 20.415], [5.604, 5.906, 23.073], [9.12, 5.552, 20.964], [9.377, 7.546, 15.88], [3.651, 7.866, 18.956], [3.449, 4.131, 15.203], [2.104, 7.346, 24.598], [8.997, 0.346, 20.956], [5.603, 0.657, 23.071], [9.104, 7.346, 24.597], [5.625, 5.645, 20.859], [3.08, 6.658, 14.682], [3.852, 4.492, 22.59], [7.198, 9.668, 20.477], [7.354, 9.743, 22.585], [8.56, 8.704, 17.4], [3.852, 9.742, 22.588], [3.269, 5.304, 18.538], [2.102, 9.788, 24.545], [2.103, 0.657, 23.072], [0.354, 7.021, 22.782], [9.104, 0.658, 23.07], [5.604, 2.097, 24.596], [5.603, 4.538, 24.547], [5.493, 6.794, 17.324], [6.876, 9.437, 18.424], [7.354, 3.242, 24.172], [3.854, 1.77, 22.782], [7.148, 4.482, 18.927], [3.854, 7.019, 22.785], [7.352, 4.493, 22.588], [2.101, 4.537, 24.548], [7.366, 3.601, 16.868], [9.104, 5.907, 23.072], [3.592, 9.206, 20.491], [1.018, 7.272, 17.304], [3.388, 8.756, 16.29], [0.314, 10.098, 20.341], [9.911, 5.65, 17.002], [9.104, 4.536, 24.545], [3.978, 0.011, 19.018], [2.827, 1.743, 19.32], [5.604, 9.788, 24.545], [0.192, 4.186, 20.479], [7.581, 6.326, 20.012], [3.854, 3.242, 24.173], [2.123, 5.836, 20.936], [7.15, 0.302, 14.898], [4.949, 9.079, 17.396], [6.938, 2.793, 20.179], [2.761, 2.134, 17.435], [2.247, 0.366, 20.984], [8.683, 6.053, 13.395], [7.851, 5.377, 16.017], [8.725, 0.081, 16.321], [0.835, 1.172, 19.15], [5.616, 6.504, 14.308], [7.368, 1.928, 18.3], [3.697, 2.017, 15.647], [3.818, 5.49, 12.491], [8.459, 6.83, 18.248], [1.367, 8.116, 15.228], [7.401, 2.285, 15.307], [1.736, 4.646, 13.97], [5.341, 3.661, 16.772], [0.378, 5.296, 18.848], [8.692, 10.251, 11.682], [4.272, 5.476, 16.528], [9.551, 1.533, 17.996], [0.674, 5.148, 15.644]]}, "structure_after_r2SCAN": {"cell_angstrom": [10.5, 10.5, 30.0], "elements": "O O O O O Si O Si O O O O Si O Si O Si O Si O O O O Si O Si Si Si O Si O O O Si O Si Si O Si Si O O Si O O Si O Si O O O O O O O Si Si O O O O Si O O O O O O Si O O Si O O O O Hf O Hf Hf Hf Hf O O O O O O O Hf O O O O O O Hf O Hf Hf O O O O O O Hf O O O O Hf O Hf O O O Hf O Hf O O O O Hf O O O O O Hf Hf Hf O O Hf Hf O O Hf O Hf Hf Hf O Pa Pa Pa O O O O O O O O Dy O O Dy O Dy O O O Pa Dy O", "tags": "111010001010100110011111111010010001111111010010001100111010000001000010112111222221212221211121221211112122112121212222221122122212111112112112111111111111111111111111", "positions_angstrom": [[3.274, 0.889, 12.678], [5.049, 7.006, 10.392], [6.296, 5.224, 11.521], [7.817, 4.798, 8.168], [1.519, 10.163, 14.316], [1.522, 1.25, 6.418], [5.402, 3.393, 7.912], [4.64, 0.647, 6.549], [5.856, 0.931, 13.138], [2.52, 8.545, 5.598], [4.166, 4.429, 10.016], [1.077, 5.396, 6.898], [4.415, 0.296, 9.582], [9.558, 6.74, 8.13], [8.636, 4.002, 7.012], [9.688, 0.972, 9.668], [10.034, 6.437, 12.649], [3.071, 0.876, 6.304], [10.462, 2.067, 8.771], [4.089, 8.121, 12.603], [8.242, 8.922, 13.784], [7.546, 6.845, 9.671], [4.746, 1.497, 10.586], [10.04, 3.817, 11.043], [0.168, 4.871, 12.15], [8.431, 8.74, 12.192], [4.171, 8.206, 10.988], [1.106, 8.886, 6.315], [9.17, 4.939, 10.291], [4.436, 5.568, 5.916], [0.708, 10.421, 5.855], [0.642, 0.794, 12.06], [4.964, 9.688, 5.915], [10.241, 6.297, 6.71], [1.336, 2.779, 5.812], [4.194, 6.774, 13.518], [4.778, 4.574, 11.533], [9.251, 2.54, 11.706], [4.683, 1.562, 12.22], [9.717, 0.982, 11.316], [0.814, 6.872, 13.473], [0.534, 3.128, 9.948], [2.011, 4.146, 6.444], [9.621, 7.717, 11.675], [1.316, 8.785, 7.942], [4.153, 4.334, 8.396], [1.761, 2.354, 14.07], [5.995, 3.208, 6.387], [0.04, 7.7, 5.932], [4.352, 5.691, 7.537], [2.716, 7.982, 10.26], [6.843, 8.75, 15.913], [7.597, 3.036, 6.282], [9.241, 5.176, 6.043], [2.885, 10.344, 9.285], [1.732, 0.902, 13.321], [6.547, 6.729, 10.901], [9.753, 3.099, 7.753], [7.014, 7.966, 11.842], [5.626, 4.54, 5.522], [3.855, 8.33, 7.837], [4.02, 8.399, 6.207], [4.667, 7.1, 5.471], [5.421, 1.825, 5.783], [1.115, 1.322, 7.963], [4.952, 9.513, 10.439], [2.792, 3.655, 7.798], [5.012, 0.698, 8.133], [2.661, 8.774, 8.859], [3.067, 4.83, 5.403], [4.717, 3.198, 12.384], [8.626, 5.834, 9.098], [8.266, 8.164, 20.514], [5.458, 8.778, 20.715], [2.062, 2.172, 24.587], [5.276, 0.455, 16.025], [1.827, 6.928, 19.039], [1.49, 8.56, 20.219], [7.312, 8.569, 24.16], [2.06, 5.983, 23.065], [0.312, 8.57, 24.163], [0.312, 3.319, 24.162], [7.312, 7.096, 22.772], [9.212, 2.984, 20.097], [0.311, 9.821, 22.578], [9.354, 3.661, 17.238], [0.312, 1.848, 22.773], [5.563, 7.424, 24.586], [0.312, 4.571, 22.58], [7.606, 7.038, 14.831], [9.06, 9.863, 24.534], [6.048, 1.037, 20.872], [2.048, 3.409, 20.349], [9.74, 9.75, 18.628], [9.061, 2.172, 24.586], [4.642, 3.033, 19.848], [3.812, 8.569, 24.164], [7.311, 1.846, 22.772], [3.782, 4.751, 20.409], [5.561, 5.983, 23.064], [9.067, 5.619, 20.947], [9.343, 7.594, 15.889], [3.604, 7.983, 18.932], [3.414, 4.199, 15.196], [2.061, 7.422, 24.589], [8.95, 0.437, 20.934], [5.561, 0.734, 23.062], [9.062, 7.422, 24.588], [5.582, 5.718, 20.855], [3.051, 6.686, 14.654], [3.81, 4.569, 22.581], [7.16, 9.748, 20.466], [7.311, 9.82, 22.576], [8.531, 8.776, 17.41], [3.81, 9.819, 22.579], [3.266, 5.419, 18.533], [2.059, 9.864, 24.537], [2.061, 0.734, 23.063], [0.312, 7.097, 22.773], [9.062, 0.734, 23.061], [5.561, 2.173, 24.587], [5.561, 4.615, 24.539], [5.446, 6.894, 17.26], [6.845, 9.482, 18.413], [7.311, 3.318, 24.163], [3.812, 1.847, 22.774], [7.111, 4.539, 18.946], [3.811, 7.096, 22.776], [7.309, 4.57, 22.579], [2.058, 4.614, 24.539], [7.33, 3.682, 16.93], [9.062, 5.983, 23.064], [3.546, 9.295, 20.494], [1.0, 7.347, 17.301], [3.373, 8.753, 16.266], [0.274, 10.188, 20.335], [9.891, 5.71, 17.016], [9.061, 4.612, 24.536], [3.956, 0.078, 19.013], [2.807, 1.813, 19.307], [5.562, 9.864, 24.536], [0.16, 4.27, 20.481], [7.536, 6.417, 20.012], [3.812, 3.318, 24.164], [2.089, 5.916, 20.923], [7.124, 0.342, 14.925], [4.9, 9.142, 17.412], [6.945, 2.875, 20.249], [2.749, 2.182, 17.413], [2.219, 0.456, 20.97], [8.659, 6.107, 13.406], [7.81, 5.434, 16.038], [8.718, 0.13, 16.326], [0.82, 1.221, 19.109], [5.594, 6.558, 14.296], [7.35, 2.017, 18.378], [3.724, 2.109, 15.64], [3.81, 5.535, 12.472], [8.434, 6.893, 18.254], [1.364, 8.157, 15.236], [7.379, 2.299, 15.413], [1.703, 4.692, 13.967], [5.304, 3.763, 16.73], [0.354, 5.385, 18.85], [8.683, 10.271, 11.666], [4.21, 5.556, 16.51], [9.527, 1.59, 17.968], [0.651, 5.207, 15.646]]}, "notes_on_the_results": {"known_limit": "Where our DFT code holds a lanthanide's 4f shell in the core, it uses pslibrary's PAW files with an added f projector. That projector was set by agreement with VASP, so a repeat in VASP isn't wholly independent. "}, "run_times": ["melt and quench of 2 cells with the learned potential PET-MAD, 64 runs (168 atoms): 2,068 to 5,717 s each on 4 vCPUs (AMD EPYC, Intel Xeon).", "r²SCAN relaxation in our DFT code, 128 runs (168 atoms): 324 to 1,745 s each on 16 vCPUs (AMD EPYC, Intel Xeon).", "HSE06 single point in our DFT code, 4 runs (168 atoms): 558 to 1,203 s each on 16 vCPUs (AMD EPYC, Intel Xeon)."]}